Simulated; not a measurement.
{"formula": "RbCoOsP2", "space_group": "I-4m2", "property": "optical response and colour of a metal", "method": {"name": "r²SCAN", "program": "dft", "known_error": "In our tests on 21 metals, its reflectance near 633 nm missed the measured one by 4 percentage points in the median, but by 19 to 28 in copper, TiN and AuAl₂, and in an earlier test by 38 in VN."}, "notes": ["The spectrum is that of independent particles, without local fields or spin–orbit coupling. The free electrons' damping isn't calculated, but taken as 0.1 eV. The transitions between bands are smeared by 0.1 eV, and their lifetimes, which would smooth peaks and dips, are left out.", "A reflectance is a flat surface's at normal incidence, and the colour is that of its mirror reflection in daylight. They and ε are means over polarisations. The film is free-standing and has that mean ε, and the sunlight is AM1.5G. The sphere is far smaller than the wavelength, and a value for a range is a mean over photon energy.", "The lowest plasmon is taken as the first energy at which ε₁ rises through zero with an ε₂ under 2, or under 5 if that zero is sharp. The strongest peak of energy loss can lie far higher. Over 8 eV ε₁ often grazes zero, so the plasmon can be many eV wide, and another zero could have counted. Its energy hasn't been tested against measurement."], "values": {"unscreened_plasma_energy_of_free_electrons_eV": 2.61, "least_unscreened_plasma_energy_over_polarisations_eV": 0.86, "polarisation_of_plasmon_and_onset": "across c", "lowest_plasmon_eV": 15.35, "interband_onset_eV": null, "reflectance_percent": {"450 nm": 41, "550 nm": 44, "633 nm": 41, "650 nm": 41}, "permittivity_at_633_nm": {"ε1": 9.7, "ε2": 14}, "interband_ε2": {"0.5 eV": 6.3, "0.75 eV": 3.7, "1 eV": 4.9, "1.25 eV": 7.6, "1.5 eV": 9.3, "2 eV": 14, "3 eV": 7.3, "5 eV": 4.0}, "colour_CIELAB": {"L*": 72, "a*": -5, "b*": 3, "C*": 5}, "sunlight_absorbed_by_an_opaque_piece_percent": 61, "daylight_through_a_10_nm_film_percent": 28, "width_of_hyperbolic_range_eV": 0.03, "absorption_of_a_small_sphere_in_water_um2_per_um3": {"400 to 700 nm": 17, "700 to 1350 nm": 3.8}, "mean_interband_ε2_from_800_to_2500_nm": 6.0}, "structure": {"cell": {"a": 3.816, "c": 13.883}, "sites": [["Rb", "2a", 0, 0, 0], ["Co", "2c", 0, 0.5, 0.25], ["Os", "2d", 0, 0.5, 0.75], ["P", "4e", 0, 0, 0.3384]], "relaxed_in": "r²SCAN", "starting_structure": "a calculated one from the Open Quantum Materials Database"}, "ground_state": {"method": "r²SCAN", "program": "dft", "energy_above_hull_meV_per_atom": 0, "magnetic_order": "none"}, "notes_on_the_results": {"notes": ["The free electrons' plasma energy is 2.61 eV (3.1 across c and 0.9 along c). The plasmon is given for light polarised across c, where the crystal conducts best. That polarisation's ε₁ first rises through zero at 0.74 eV, but with an ε₂ of 7.6 that is too damped to count as a plasmon. The lowest zero that is sharp, or has little loss, is the plasmon at 15.35 eV.", "Up to 8 eV, the mean ε₂ of the transitions between bands has local peaks of 17 at 2.3 eV and 6.8 at 6.8 eV. For light polarised across c, the ε₂ of the transitions between bands is already over 1 at 0.3 eV, the lowest energy that is looked at, so no onset is given. A clear window, in which it stays under 1 just above the plasmon, is looked for only where the plasmon lies under 5 eV.", "At 633 nm, depending on the polarisation, it reflects 44% across c and 35% along c, a contrast of 9 points.", "Between 0.5 and 5 eV, a small sphere of it in water absorbs with its most prominent peak at 3.08 eV, where its cross-section for each volume is 30 μm² per μm³ and ε is −0.27 + 8.6i for the polarisation that absorbs most. By 5 eV that cross-section has risen further, to 70. The sphere's plasmon needs ε₁ near −3.5 and a small ε₂.", "From 4.02 eV to 5.79 eV, ε₁ is negative for one polarisation and positive for another, and that is the widest of several such stretches. But to count as hyperbolic it has to be larger in size than ε₂ in both, and no such range is 0.05 eV wide. Within that stretch it comes nearest at 5.12 eV, where ε is −2.5 + 4.2i across c and 6.6 + 1.4i along c."]}, "run_times": {"this_property": ["r²SCAN single point with independent-particle optics (5 atoms, 576 k-points, 68 bands, k·p interpolation between the k-points): 48 s on 4 vCPUs (Intel Xeon)."]}}